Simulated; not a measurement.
{"formula": "Rb5GdO4", "space_group": "Pmmn", "property": "electric field gradients and quadrupole couplings", "method": {"name": "r²SCAN+rVV10", "program": "dft", "known_error": "In our tests on 74 crystals, none a known magnet or with a U, 83 quadrupole couplings lay typically 10% from the measured ones, but small ones can be far off, and in four salts with nearly degenerate d orbitals Fe's Mössbauer splittings were mostly 1.6 to 3 times too large."}, "notes": ["The gradients are for atoms at rest. Vzz is the tensor's principal value of largest size. A coupling is the size of eQVzz/h, for the isotope's tabulated quadrupole moment Q (Stone, IAEA, INDC(NDS)-0833, 2021). A site's number counts its element's sites in the structure's order.", "Spin–orbit coupling is left out, which can move the gradients at and beside Gd. In our tests it moved some heavy elements' by next to nothing, and Bi's in Bi₂Se₃ by over half.", "The gradient at Gd is less sure than the known error says: in our tests on three metals, Gd's was 0.4 to 1.6 times the measured one.", "The gradients are those of the magnetic state, whose order, uneven filling of the orbitals or slight distortion can give a site a gradient or an asymmetry that the structure's symmetry forbids. Where it makes a site's atoms differ, the largest is given. An NQR line leaves out the hyperfine field of that order, which would split it.", "The remaining notes are on the crystal's structure and ground state.", "The gap in r²SCAN+rVV10 is typically 20 to 30% too narrow, by our tests.", "r²SCAN+rVV10 can choose the wrong magnetic order, or give one to a crystal that really has none."], "caution": "Some of these results are doubtful; see the notes after them.", "values": {"sites": {"Rb1": {"Vzz_1e21_V_per_m2": -3.23, "asymmetry": 0.87, "Vzz_axis": "along a", "isotope": "87Rb", "quadrupole_coupling_size_MHz": 10.4, "highest_NQR_line_MHz": 5.84}, "Rb2": {"Vzz_1e21_V_per_m2": 9.17, "asymmetry": 0.53, "Vzz_axis": "at 86° to its shortest bond (to O)", "isotope": "87Rb", "quadrupole_coupling_size_MHz": 29.6, "highest_NQR_line_MHz": 15.5}, "Gd": {"Vzz_1e21_V_per_m2": 9.91, "asymmetry": 0.37, "isotope": "155Gd", "quadrupole_coupling_size_MHz": 304, "highest_NQR_line_MHz": 156}, "O1": {"Vzz_1e21_V_per_m2": 2.09, "asymmetry": 0.58, "isotope": "17O", "quadrupole_coupling_size_MHz": 1.29, "highest_NQR_line_MHz": 0.366}, "O2": {"Vzz_1e21_V_per_m2": -1.43, "asymmetry": 0.59, "isotope": "17O", "quadrupole_coupling_size_MHz": 0.884, "highest_NQR_line_MHz": 0.25}}}, "structure": {"origin_choice": 2, "cell": {"a": 8.462, "b": 8.958, "c": 6.551}, "sites": [["Rb", "2a", 0.25, 0.25, 0.1667], ["Rb", "8g", 0.0148, 0.5609, 0.2599], ["Gd", "2b", 0.25, 0.75, 0.7848], ["O", "4e", 0.25, 0.5429, 0.9642], ["O", "4f", 0.5302, 0.25, 0.3901]], "relaxed_in": "r²SCAN+rVV10", "starting_structure": "a guess, made by putting other elements into another crystal's structure, and relaxing or resizing it with learned potentials"}, "ground_state": {"method": "r²SCAN+rVV10", "program": "dft", "energy_above_hull_meV_per_atom": 22, "magnetic_order": "ferromagnetic", "kind_of_order_is_decided_in_this_method": false}, "notes_on_the_results": {"notes": ["Where the asymmetry is near 1, Vzz's sign and axis say little.", "The remaining notes are on the crystal's structure and ground state.", "The magnetic order is undecided, since the lowest states are too close to rank with confidence."]}, "run_times": {"this_property": ["r²SCAN+rVV10 single point with electric field gradients (20 atoms, 72 k-points, spin-polarised): 50 s on 16 vCPUs (Intel Xeon)."]}}